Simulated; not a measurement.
{"formula": "SrCu2O3", "space_group": "Cmmm", "property": "effective masses", "method": {"name": "r²SCAN without spin–orbit coupling or phonons, as the bare bands' conductivity masses, averaged over each edge's carriers at 300 K", "program": "The DFT code and BoltzTraP2 26.3.1", "known_error": "We have no test on magnets or on bands as narrow as its electrons', whose masses depend strongly on the functional, and whose real carriers often hop as small polarons."}, "notes": ["A carrier's mass is the harmonic mean over directions.", "The distance to the next band is the least at one k-point, among the states within 0.1 eV of the edge.", "The moments are held in their order, which a real crystal may have lost at 300 K. Another order, even of nearly the same energy, can halve or double a heavy mass.", "The magnetic cell is 4 times as large as the crystal's primitive cell. That folds the bands, so the next band can be the same one, brought from another wavevector.", "The remaining notes are on the crystal's structure and ground state.", "The measured crystal that matches it was made under high pressure, and may be only metastable at normal pressure.", "r²SCAN can choose the wrong magnetic order, or give one to a crystal that really has none."], "caution": "Some of these results are doubtful; see the notes after them.", "values": {"electron_mass_mₑ": 3.1, "electron_masses_by_direction_mₑ": {"along b": 1.8, "along a": 2.6, "along c": 24}, "electron_density_of_states_mass_mₑ": 12, "effective_density_of_conduction_states_at_300_K_per_cm3": 1e+21, "distance_to_the_next_conduction_band_of_its_spin_eV": 0.0, "hole_mass_mₑ": 1.3, "hole_masses_by_direction_mₑ": {"along a": 0.47, "along b": 4.5, "along c": 30}, "hole_density_of_states_mass_mₑ": 7.4, "effective_density_of_valence_states_at_300_K_per_cm3": 5.1e+20, "distance_to_the_next_valence_band_of_its_spin_eV": 0.0}, "structure": {"cell": {"a": 3.919, "b": 11.526, "c": 3.505}, "sites": [["Sr", "2a", 0, 0, 0], ["Cu", "4j", 0, 0.3347, 0.5], ["O", "2c", 0.5, 0, 0.5], ["O", "4j", 0, 0.1703, 0.5]], "relaxed_in": "r²SCAN", "starting_structure": "a calculated one from the Materials Project"}, "ground_state": {"method": "r²SCAN", "program": "dft", "energy_above_hull_meV_per_atom": 8, "magnetic_order": "antiferromagnetic"}, "notes_on_the_results": {"notes": ["The gap of these bands, 1.10 eV, is well under HSE06's, 3.21, but HSE06 can overstate the gaps of such compounds, so either may be the nearer.", "The remaining notes are on the crystal's structure and ground state.", "The crystal's relaxation began in space group Pmmn with 12 atoms in the primitive cell, and ended within 0.03 Å of the higher symmetry of space group Cmmm.", "Without a U, the gap in r²SCAN of a compound with moments on an open d shell can be several times too narrow."]}, "run_times": {"this_property": ["r²SCAN single point with band energies, 7 runs (24 atoms, 112 k-points, spin-polarised): from 24 s (bands at 2 k-points) to 2.7 min (bands at 269 k-points) on 16 vCPUs, summing to 9.2 min.", "BoltzTraP2, band interpolation and Boltzmann transport (24 atoms, 16 bands, 739 irreducible k-points): 38 s on 4 vCPUs (Intel Xeon).", "Together these used 2.5 vCPU-hours."]}}